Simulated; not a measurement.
{"material": "amorphous Ta₀.₉Al₀.₁O₂.₄ on Ge", "family": "amorphous insulators on silicon, germanium and other cubic channels", "design": {"channel": "Ge", "host": "Ta", "guest": "Al", "share": 0.1, "nitrogen": 0}, "what": "one periodic stack of amorphous Ta₀.₉Al₀.₁O₂.₄ and Ge(001), with two interfaces", "formula": "Al4Ta32Ge88O102", "method": "A stack is periodic, with two abrupt interfaces on Ge(001), and has no native oxide, interlayer, hydrogen or fixed charge. The insulator has just enough extra anions to take the electrons of the faces' cut bonds. The insulator was melted and quenched between the faces by the learned potential PET-MAD, with every mass set to 25 u, under restraints that keep the channel whole, its back bonds free of anions, the anions apart and the film unpolarised. Then r²SCAN relaxed it for up to about eight steps at one k-point, with the channel's inner planes held, and lined up the two sides by the potentials at their atoms. The insulator's edges are medians over 6 cells of the glass alone, which PET-MAD quenched and r²SCAN relaxed. They are from PBE0 with 1/ε∞ of exact exchange, in one snapshot of PET-MAD's zero-point and 300 K vibrations. The channel's edges are HSE06's at r²SCAN's lattice, with the valence edge raised as spin–orbit coupling raises r²SCAN's. The code is our DFT code, but for the channel's lattice and spin–orbit shift and the glass's ε∞, which are VASP's.", "check_against_measurements": {"summary": "This method failed its check, against internal photoemission from one group on 12 channels and photoemission from seven groups on silicon. Between channels, a change in the insulator's conduction edge over the channel's valence edge was 0.68 eV off (root mean square), where 0.5 was allowed and predicting no change gives 0.70. A change of insulator was 0.69 eV off for electrons, against 0.64, and 0.87 for holes, against 0.92. Without silica, both were about twice as far off as predicting no change. Against internal photoemission, the conduction edges of insulators other than silica lay 0.5 eV too low on silicon, on average, and 0.5 eV too high on germanium. Barriers for holes were 0.7 eV too high on average, and Al₂O₃'s and HfO₂'s on silicon 0.9 to 2.3 eV too high. Nine of the alloy channels weren't compared, SiGe among them. The channel's gap, which the barrier for electrons subtracts, is unchecked, as are the density, the permittivity and the bonds.", "properties": {}}, "caveats": ["The potential feels no long-range field, and it sets where the ions near the interface end up, and so the interface's dipole. Melting eight pairs again in r²SCAN moved their mean barriers by up to 0.7 eV, and the standard errors leave that out.", "A stack has a gap if r²SCAN gives it over 0.3 eV at its one k-point. The others are averaged in, and the mean is unsound if they are the majority.", "By our own rule, a cell is partly crystallised if its cations' strongest Bragg peak is over half a perfect crystal's. Glassy ones have 0.15 to 0.4 of it, and some lie between.", "The hybrid's gaps of these glasses can miss those of real films by about 2 eV either way. Silica's is 9.9 eV against a measured 8.9 (Afanas'ev and Stesmans, 2000)."], "this_stack": {"electron_barrier_ev": 1.953, "hole_barrier_ev": 3.174, "r2scan_gap_at_one_k_point_ev": 0.93}, "mean_of_all_stacks": {"electron_barrier_ev": 1.615, "hole_barrier_ev": 3.513, "percent_with_a_gap": 90.0}, "partly_crystallised": false, "strongest_bragg_peak_of_the_cations": 0.203, "mean_atom_of_the_channel_faces": {"bonds_to_insulator_anions": 2.0, "bonds_to_insulator_cations": 0.0, "bonds_along_the_face": 0.0, "share_with_under_four_bonds": 0.0}, "largest_force_left_ev_angstrom": 0.116, "quench_ps": 13.8, "structure_from_learned_potential": {"lattice_angstrom": [[11.361, 0.0, 0.0], [0.0, 11.361, 0.0], [0.0, 0.0, 33.311]], "sites_fractional": [["Ge", 0.0145, 0.017, 0.4265], ["Ge", 0.2213, 0.2221, 0.4272], ["Ge", 0.9678, 0.4701, 0.4265], ["Ge", 0.27, 0.7654, 0.4236], ["Ge", 0.4741, 0.9734, 0.4251], ["Ge", 0.7688, 0.2587, 0.4249], ["Ge", 0.5081, 0.5119, 0.4283], ["Ge", 0.7191, 0.7133, 0.4233], ["Ge", 0.1185, 0.3688, 0.3855], ["Ge", 0.3667, 0.1191, 0.3845], ["Ge", 0.1213, 0.873, 0.3845], ["Ge", 0.3746, 0.62, 0.3833], ["Ge", 0.6191, 0.3693, 0.3864], ["Ge", 0.8772, 0.1235, 0.3822], ["Ge", 0.6203, 0.8697, 0.384], ["Ge", 0.8675, 0.6131, 0.3826], ["Ge", 0.9995, 0.2486, 0.3403], ["Ge", 0.2453, 0.996, 0.341], ["Ge", 0.9956, 0.7461, 0.3428], ["Ge", 0.2454, 0.4956, 0.3429], ["Ge", 0.4953, 0.2459, 0.3431], ["Ge", 0.7481, 0.9967, 0.3424], ["Ge", 0.4976, 0.7463, 0.3406], ["Ge", 0.7419, 0.4915, 0.3408], ["Ge", 0.125, 0.125, 0.2984], ["Ge", 0.375, 0.375, 0.2984], ["Ge", 0.125, 0.625, 0.2984], ["Ge", 0.375, 0.875, 0.2984], ["Ge", 0.625, 0.125, 0.2984], ["Ge", 0.875, 0.375, 0.2984], ["Ge", 0.625, 0.625, 0.2984], ["Ge", 0.875, 0.875, 0.2984], ["Ge", 0.0, 0.0, 0.2558], ["Ge", 0.25, 0.25, 0.2558], ["Ge", 0.0, 0.5, 0.2558], ["Ge", 0.25, 0.75, 0.2558], ["Ge", 0.5, 0.0, 0.2558], ["Ge", 0.75, 0.25, 0.2558], ["Ge", 0.5, 0.5, 0.2558], ["Ge", 0.75, 0.75, 0.2558], ["Ge", 0.125, 0.375, 0.2132], ["Ge", 0.375, 0.125, 0.2132], ["Ge", 0.125, 0.875, 0.2132], ["Ge", 0.375, 0.625, 0.2132], ["Ge", 0.625, 0.375, 0.2132], ["Ge", 0.875, 0.125, 0.2132], ["Ge", 0.625, 0.875, 0.2132], ["Ge", 0.875, 0.625, 0.2132], ["Ge", 0.0, 0.25, 0.1705], ["Ge", 0.25, 0.0, 0.1705], ["Ge", 0.0, 0.75, 0.1705], ["Ge", 0.25, 0.5, 0.1705], ["Ge", 0.5, 0.25, 0.1705], ["Ge", 0.75, 0.0, 0.1705], ["Ge", 0.5, 0.75, 0.1705], ["Ge", 0.75, 0.5, 0.1705], ["Ge", 0.125, 0.125, 0.1279], ["Ge", 0.375, 0.375, 0.1279], ["Ge", 0.125, 0.625, 0.1279], ["Ge", 0.375, 0.875, 0.1279], ["Ge", 0.625, 0.125, 0.1279], ["Ge", 0.875, 0.375, 0.1279], ["Ge", 0.625, 0.625, 0.1279], ["Ge", 0.875, 0.875, 0.1279], ["Ge", 0.0072, 0.9952, 0.0845], ["Ge", 0.2465, 0.2483, 0.0854], ["Ge", 0.0014, 0.5022, 0.0853], ["Ge", 0.2459, 0.7545, 0.0835], ["Ge", 0.4948, 0.005, 0.0861], ["Ge", 0.7518, 0.2481, 0.0854], ["Ge", 0.5014, 0.5052, 0.0862], ["Ge", 0.7489, 0.753, 0.0845], ["Ge", 0.1254, 0.3754, 0.0435], ["Ge", 0.3658, 0.1202, 0.0431], ["Ge", 0.1274, 0.8774, 0.0369], ["Ge", 0.3823, 0.6367, 0.0441], ["Ge", 0.6298, 0.3818, 0.0459], ["Ge", 0.8841, 0.124, 0.0451], ["Ge", 0.6266, 0.8927, 0.0447], ["Ge", 0.8824, 0.6315, 0.0433], ["Ge", 0.9846, 0.2635, 0.0016], ["Ge", 0.2672, 0.9888, 0.9925], ["Ge", 0.9704, 0.7788, 0.9962], ["Ge", 0.2772, 0.4843, 0.0087], ["Ge", 0.4799, 0.2721, 0.0106], ["Ge", 0.7661, 0.0007, 0.0018], ["Ge", 0.5215, 0.7571, 0.0021], ["Ge", 0.7775, 0.4837, 0.0051], ["O", 0.1352, 0.613, 0.8971], ["O", 0.3714, 0.7126, 0.9154], ["O", 0.4508, 0.2576, 0.6877], ["O", 0.1889, 0.064, 0.9548], ["O", 0.7397, 0.1748, 0.5482], ["O", 0.7919, 0.7492, 0.4693], ["O", 0.9627, 0.1264, 0.8668], ["Ta", 0.8618, 0.8519, 0.5043], ["O", 0.5797, 0.1494, 0.7329], ["O", 0.4633, 0.9267, 0.7166], ["O", 0.283, 0.2879, 0.4695], ["Ta", 0.624, 0.157, 0.9223], ["Al", 0.126, 0.0778, 0.6039], ["O", 0.5202, 0.0257, 0.9161], ["O", 0.4459, 0.4618, 0.4727], ["O", 0.535, 0.0231, 0.4696], ["Ta", 0.9195, 0.5798, 0.8025], ["O", 0.0063, 0.7702, 0.52], ["O", 0.5643, 0.7909, 0.9491], ["Ta", 0.2944, 0.9211, 0.8273], ["O", 0.3264, 0.4194, 0.6482], ["Ta", 0.7777, 0.3889, 0.6313], ["Ta", 0.1025, 0.6429, 0.5032], ["O", 0.7812, 0.2199, 0.6433], ["O", 0.535, 0.2139, 0.9665], ["O", 0.9576, 0.3202, 0.7514], ["Ta", 0.0268, 0.8741, 0.6776], ["O", 0.5318, 0.0508, 0.5513], ["Ta", 0.2918, 0.5752, 0.9108], ["O", 0.5921, 0.5675, 0.9015], ["O", 0.1384, 0.5294, 0.6934], ["O", 0.4296, 0.8931, 0.7951], ["O", 0.7317, 0.0776, 0.957], ["O", 0.7733, 0.0075, 0.6073], ["O", 0.4905, 0.6896, 0.6987], ["O", 0.3024, 0.103, 0.6869], ["Ta", 0.4044, 0.102, 0.583], ["O", 0.2321, 0.5463, 0.9633], ["Al", 0.5751, 0.8783, 0.816], ["O", 0.0177, 0.5316, 0.4719], ["Ta", 0.4497, 0.8768, 0.9119], ["O", 0.1937, 0.1819, 0.8845], ["O", 0.6364, 0.7763, 0.6292], ["O", 0.2654, 0.76, 0.8244], ["O", 0.6133, 0.6182, 0.4445], ["Al", 0.8243, 0.3179, 0.7773], ["O", 0.908, 0.4065, 0.6712], ["Ta", 0.3305, 0.2162, 0.855], ["Ta", 0.4443, 0.7725, 0.7436], ["O", 0.391, 0.4371, 0.9114], ["Ta", 0.0682, 0.1075, 0.9156], ["O", 0.3528, 0.091, 0.8222], ["O", 0.0873, 0.826, 0.8645], ["O", 0.8181, 0.7007, 0.7838], ["O", 0.168, 0.5729, 0.5436], ["O", 0.1691, 0.2112, 0.6262], ["Ta", 0.0227, 0.4087, 0.7104], ["O", 0.6665, 0.9988, 0.8094], ["Al", 0.6891, 0.0764, 0.763], ["O", 0.9102, 0.9734, 0.7936], ["O", 0.7901, 0.172, 0.7916], ["O", 0.9499, 0.9494, 0.4688], ["O", 0.789, 0.742, 0.9103], ["O", 0.0714, 0.7379, 0.7817], ["O", 0.5444, 0.252, 0.5009], ["Ta", 0.4539, 0.4164, 0.61], ["O", 0.2815, 0.755, 0.74], ["Ta", 0.0341, 0.9046, 0.7693], ["O", 0.4918, 0.0461, 0.6373], ["O", 0.7187, 0.7028, 0.7007], ["O", 0.5207, 0.4461, 0.8337], ["Ta", 0.7734, 0.8462, 0.61], ["O", 0.2206, 0.7017, 0.4687], ["Ta", 0.3774, 0.4997, 0.8003], ["O", 0.9914, 0.5536, 0.7464], ["O", 0.1539, 0.3058, 0.7015], ["Ta", 0.2724, 0.265, 0.6641], ["Ta", 0.4045, 0.3273, 0.5073], ["Ta", 0.7593, 0.8001, 0.7412], ["O", 0.9264, 0.8236, 0.7269], ["O", 0.6127, 0.3661, 0.6145], ["O", 0.0752, 0.5294, 0.8186], ["O", 0.8126, 0.7955, 0.5593], ["O", 0.7798, 0.5326, 0.9546], ["O", 0.0019, 0.2168, 0.9504], ["Ta", 0.6073, 0.6279, 0.6599], ["Ta", 0.5392, 0.4115, 0.887], ["O", 0.3495, 0.1991, 0.5403], ["O", 0.2453, 0.5363, 0.7656], ["O", 0.3125, 0.9349, 0.8835], ["O", 0.999, 0.7423, 0.9463], ["O", 0.3748, 0.8991, 0.9696], ["O", 0.4765, 0.238, 0.882], ["Ta", 0.1339, 0.6677, 0.8435], ["O", 0.2629, 0.0215, 0.5862], ["O", 0.6327, 0.643, 0.9955], ["O", 0.9447, 0.6719, 0.8523], ["O", 0.3056, 0.3413, 0.8226], ["O", 0.7075, 0.3451, 0.7452], ["O", 0.1243, 0.751, 0.6869], ["O", 0.2965, 0.5602, 0.85], ["O", 0.8655, 0.3667, 0.4455], ["O", 0.9898, 0.1144, 0.5806], ["O", 0.3765, 0.3751, 0.9926], ["Ta", 0.8374, 0.1645, 0.5917], ["O", 0.7338, 0.962, 0.7308], ["O", 0.0752, 0.9797, 0.721], ["O", 0.5371, 0.8384, 0.8654], ["O", 0.4005, 0.2444, 0.6136], ["O", 0.4958, 0.5765, 0.6212], ["O", 0.8455, 0.8724, 0.988], ["O", 0.4517, 0.3944, 0.7603], ["O", 0.6629, 0.3252, 0.9103], ["Ta", 0.681, 0.6552, 0.9374], ["O", 0.413, 0.4225, 0.5559], ["Ta", 0.9464, 0.8124, 0.8955], ["Ta", 0.1518, 0.6395, 0.7342], ["Ta", 0.4631, 0.0743, 0.6907], ["O", 0.7175, 0.1264, 0.8753], ["O", 0.732, 0.1678, 0.4645], ["O", 0.7441, 0.9661, 0.5119], ["Ta", 0.5581, 0.3419, 0.7233], ["O", 0.0823, 0.9694, 0.6378], ["O", 0.996, 0.9616, 0.9217], ["O", 0.8336, 0.444, 0.8089], ["O", 0.5864, 0.4698, 0.6891], ["O", 0.3706, 0.8692, 0.4431], ["O", 0.8585, 0.3455, 0.5867], ["O", 0.8425, 0.9144, 0.8655], ["O", 0.448, 0.637, 0.7824], ["O", 0.8668, 0.3591, 0.9959], ["O", 0.7438, 0.5554, 0.6358], ["Ta", 0.6376, 0.0997, 0.507], ["O", 0.118, 0.1183, 0.447], ["Ta", 0.829, 0.0619, 0.8406], ["O", 0.8938, 0.8152, 0.646], ["O", 0.1593, 0.9713, 0.7998], ["O", 0.6097, 0.7925, 0.7722]]}, "structure_after_r2scan": {"lattice_angstrom": [[11.361, 0.0, 0.0], [0.0, 11.361, 0.0], [0.0, 0.0, 33.311]], "sites_fractional": [["Ge", 0.0199, 0.0205, 0.4255], ["Ge", 0.2264, 0.2248, 0.4249], ["Ge", 0.9734, 0.4719, 0.4241], ["Ge", 0.2755, 0.7676, 0.4227], ["Ge", 0.4786, 0.9753, 0.423], ["Ge", 0.7737, 0.262, 0.4231], ["Ge", 0.5147, 0.5163, 0.4262], ["Ge", 0.7248, 0.7169, 0.4213], ["Ge", 0.1232, 0.3709, 0.3842], ["Ge", 0.3715, 0.1211, 0.3836], ["Ge", 0.1245, 0.8736, 0.3848], ["Ge", 0.3782, 0.6224, 0.3826], ["Ge", 0.6226, 0.3708, 0.3859], ["Ge", 0.8808, 0.1247, 0.3818], ["Ge", 0.6252, 0.8721, 0.3833], ["Ge", 0.8724, 0.616, 0.3818], ["Ge", 0.0018, 0.2503, 0.3395], ["Ge", 0.2474, 0.9976, 0.3405], ["Ge", 0.9987, 0.7487, 0.3418], ["Ge", 0.2485, 0.4984, 0.3416], ["Ge", 0.4982, 0.2485, 0.3419], ["Ge", 0.751, 0.9991, 0.3413], ["Ge", 0.5007, 0.7489, 0.34], ["Ge", 0.7447, 0.4937, 0.3403], ["Ge", 0.125, 0.125, 0.2984], ["Ge", 0.375, 0.375, 0.2984], ["Ge", 0.125, 0.625, 0.2984], ["Ge", 0.375, 0.875, 0.2984], ["Ge", 0.625, 0.125, 0.2984], ["Ge", 0.875, 0.375, 0.2984], ["Ge", 0.625, 0.625, 0.2984], ["Ge", 0.875, 0.875, 0.2984], ["Ge", 0.0, 0.0, 0.2558], ["Ge", 0.25, 0.25, 0.2558], ["Ge", 0.0, 0.5, 0.2558], ["Ge", 0.25, 0.75, 0.2558], ["Ge", 0.5, 0.0, 0.2558], ["Ge", 0.75, 0.25, 0.2558], ["Ge", 0.5, 0.5, 0.2558], ["Ge", 0.75, 0.75, 0.2558], ["Ge", 0.125, 0.375, 0.2132], ["Ge", 0.375, 0.125, 0.2132], ["Ge", 0.125, 0.875, 0.2132], ["Ge", 0.375, 0.625, 0.2132], ["Ge", 0.625, 0.375, 0.2132], ["Ge", 0.875, 0.125, 0.2132], ["Ge", 0.625, 0.875, 0.2132], ["Ge", 0.875, 0.625, 0.2132], ["Ge", 0.0, 0.25, 0.1705], ["Ge", 0.25, 0.0, 0.1705], ["Ge", 0.0, 0.75, 0.1705], ["Ge", 0.25, 0.5, 0.1705], ["Ge", 0.5, 0.25, 0.1705], ["Ge", 0.75, 0.0, 0.1705], ["Ge", 0.5, 0.75, 0.1705], ["Ge", 0.75, 0.5, 0.1705], ["Ge", 0.125, 0.125, 0.1279], ["Ge", 0.375, 0.375, 0.1279], ["Ge", 0.125, 0.625, 0.1279], ["Ge", 0.375, 0.875, 0.1279], ["Ge", 0.625, 0.125, 0.1279], ["Ge", 0.875, 0.375, 0.1279], ["Ge", 0.625, 0.625, 0.1279], ["Ge", 0.875, 0.875, 0.1279], ["Ge", 0.006, 0.9959, 0.0847], ["Ge", 0.2449, 0.249, 0.0856], ["Ge", 0.0002, 0.5034, 0.0852], ["Ge", 0.2448, 0.7551, 0.0836], ["Ge", 0.4931, 0.0062, 0.0864], ["Ge", 0.7503, 0.2497, 0.0856], ["Ge", 0.5009, 0.5054, 0.0861], ["Ge", 0.7479, 0.7541, 0.0846], ["Ge", 0.1227, 0.3752, 0.0428], ["Ge", 0.3638, 0.1211, 0.0429], ["Ge", 0.1245, 0.8772, 0.0363], ["Ge", 0.3795, 0.6362, 0.0437], ["Ge", 0.6274, 0.3811, 0.0449], ["Ge", 0.8811, 0.1238, 0.045], ["Ge", 0.6238, 0.8933, 0.0445], ["Ge", 0.8785, 0.6312, 0.0426], ["Ge", 0.9796, 0.264, 0.0016], ["Ge", 0.2626, 0.9917, 0.9928], ["Ge", 0.9656, 0.7789, 0.996], ["Ge", 0.2754, 0.4836, 0.0086], ["Ge", 0.4759, 0.2727, 0.0104], ["Ge", 0.7644, 0.9992, 0.0018], ["Ge", 0.5231, 0.753, 0.0031], ["Ge", 0.7743, 0.4837, 0.0047], ["O", 0.1311, 0.6123, 0.8962], ["O", 0.3649, 0.7135, 0.9145], ["O", 0.4503, 0.2603, 0.6865], ["O", 0.1837, 0.0688, 0.9556], ["O", 0.7441, 0.1785, 0.5465], ["O", 0.7981, 0.7555, 0.4672], ["O", 0.9581, 0.1268, 0.8666], ["Ta", 0.8677, 0.856, 0.5029], ["O", 0.5803, 0.1521, 0.7315], ["O", 0.4624, 0.9272, 0.7143], ["O", 0.2883, 0.2919, 0.4671], ["Ta", 0.6199, 0.1562, 0.9227], ["Al", 0.1283, 0.08, 0.6032], ["O", 0.5203, 0.0231, 0.9153], ["O", 0.4532, 0.4658, 0.4707], ["O", 0.5406, 0.027, 0.4672], ["Ta", 0.9166, 0.5791, 0.8021], ["O", 0.0094, 0.7671, 0.5165], ["O", 0.5588, 0.7882, 0.9497], ["Ta", 0.2949, 0.925, 0.8263], ["O", 0.3261, 0.4222, 0.6465], ["Ta", 0.7753, 0.3932, 0.6304], ["Ta", 0.1102, 0.6418, 0.5012], ["O", 0.7734, 0.2249, 0.6421], ["O", 0.5266, 0.2116, 0.9659], ["O", 0.9566, 0.3201, 0.7506], ["Ta", 0.027, 0.8798, 0.6773], ["O", 0.5344, 0.0567, 0.5496], ["Ta", 0.2864, 0.5747, 0.9105], ["O", 0.5787, 0.5648, 0.9042], ["O", 0.1364, 0.5315, 0.693], ["O", 0.4276, 0.8957, 0.7931], ["O", 0.7285, 0.0788, 0.9573], ["O", 0.7663, 0.0141, 0.6067], ["O", 0.4935, 0.6859, 0.6988], ["O", 0.3028, 0.1065, 0.6852], ["Ta", 0.4059, 0.106, 0.5809], ["O", 0.23, 0.5473, 0.9632], ["Al", 0.5712, 0.8787, 0.8152], ["O", 0.028, 0.5316, 0.4691], ["Ta", 0.4428, 0.8766, 0.9121], ["O", 0.1887, 0.1845, 0.8838], ["O", 0.6356, 0.7787, 0.6276], ["O", 0.261, 0.7648, 0.8237], ["O", 0.6191, 0.6226, 0.4425], ["Al", 0.8241, 0.3176, 0.777], ["O", 0.9046, 0.4109, 0.671], ["Ta", 0.3248, 0.2207, 0.854], ["Ta", 0.4441, 0.7748, 0.7421], ["O", 0.3772, 0.4304, 0.9084], ["Ta", 0.0654, 0.1095, 0.9159], ["O", 0.349, 0.0954, 0.8214], ["O", 0.0807, 0.8255, 0.8644], ["O", 0.8153, 0.699, 0.7825], ["O", 0.1728, 0.5708, 0.542], ["O", 0.1706, 0.2147, 0.6244], ["Ta", 0.02, 0.4105, 0.7098], ["O", 0.6622, 1.0, 0.8087], ["Al", 0.6875, 0.0772, 0.7624], ["O", 0.9074, 0.9717, 0.7949], ["O", 0.7895, 0.1716, 0.7911], ["O", 0.9558, 0.9575, 0.469], ["O", 0.7844, 0.7366, 0.9084], ["O", 0.0699, 0.7404, 0.7808], ["O", 0.5467, 0.2547, 0.4986], ["Ta", 0.4539, 0.4199, 0.6076], ["O", 0.2818, 0.7552, 0.738], ["Ta", 0.0312, 0.9072, 0.7693], ["O", 0.4915, 0.0495, 0.6357], ["O", 0.7201, 0.7053, 0.6991], ["O", 0.5185, 0.4487, 0.8337], ["Ta", 0.7721, 0.8533, 0.609], ["O", 0.2303, 0.702, 0.4679], ["Ta", 0.3767, 0.5037, 0.7998], ["O", 0.9887, 0.5549, 0.7457], ["O", 0.1517, 0.3082, 0.6995], ["Ta", 0.2725, 0.269, 0.6628], ["Ta", 0.4083, 0.3325, 0.505], ["Ta", 0.759, 0.8008, 0.7403], ["O", 0.9261, 0.8252, 0.7267], ["O", 0.6137, 0.3736, 0.6093], ["O", 0.0736, 0.5323, 0.8171], ["O", 0.8205, 0.8055, 0.559], ["O", 0.7749, 0.5313, 0.9539], ["O", 0.9971, 0.219, 0.9501], ["Ta", 0.6087, 0.6312, 0.6578], ["Ta", 0.5309, 0.4095, 0.887], ["O", 0.3533, 0.2043, 0.5387], ["O", 0.2439, 0.5397, 0.7651], ["O", 0.3082, 0.9378, 0.883], ["O", 0.9951, 0.7426, 0.9458], ["O", 0.3671, 0.9039, 0.9675], ["O", 0.472, 0.2365, 0.8808], ["Ta", 0.1317, 0.6698, 0.8428], ["O", 0.2634, 0.0262, 0.5835], ["O", 0.6321, 0.64, 0.9956], ["O", 0.9404, 0.6728, 0.8512], ["O", 0.3033, 0.3439, 0.8203], ["O", 0.7059, 0.3476, 0.746], ["O", 0.1208, 0.7543, 0.6866], ["O", 0.2932, 0.5642, 0.8487], ["O", 0.8697, 0.3704, 0.4432], ["O", 0.9885, 0.114, 0.5816], ["O", 0.3768, 0.3783, 0.9912], ["Ta", 0.8363, 0.1687, 0.5911], ["O", 0.7333, 0.9632, 0.7303], ["O", 0.0684, 0.9862, 0.7209], ["O", 0.5277, 0.839, 0.8642], ["O", 0.4036, 0.2483, 0.6118], ["O", 0.4946, 0.5802, 0.6203], ["O", 0.8408, 0.8713, 0.986], ["O", 0.4538, 0.4049, 0.7577], ["O", 0.6552, 0.3264, 0.9111], ["Ta", 0.6761, 0.6538, 0.9371], ["O", 0.4135, 0.4284, 0.5538], ["Ta", 0.9406, 0.8131, 0.8956], ["Ta", 0.1497, 0.642, 0.7334], ["Ta", 0.4633, 0.0768, 0.689], ["O", 0.7134, 0.1318, 0.875], ["O", 0.7385, 0.1728, 0.4637], ["O", 0.7456, 0.9682, 0.5095], ["Ta", 0.5595, 0.3444, 0.7219], ["O", 0.0898, 0.9707, 0.6376], ["O", 0.9932, 0.9631, 0.921], ["O", 0.8338, 0.4417, 0.8093], ["O", 0.5965, 0.4661, 0.6855], ["O", 0.3746, 0.8733, 0.4416], ["O", 0.8613, 0.3486, 0.5869], ["O", 0.8356, 0.9168, 0.8667], ["O", 0.4443, 0.6428, 0.7826], ["O", 0.8609, 0.3576, 0.9953], ["O", 0.7445, 0.5614, 0.633], ["Ta", 0.6419, 0.1027, 0.5048], ["O", 0.1231, 0.1228, 0.4451], ["Ta", 0.8249, 0.0641, 0.8412], ["O", 0.8908, 0.8276, 0.6462], ["O", 0.1587, 0.9718, 0.7989], ["O", 0.6085, 0.7946, 0.7711]]}, "definitions": "The barrier for holes is the channel's valence edge less the insulator's, and that for electrons is the insulator's conduction edge less the channel's. By our own rule, the glass's valence edge passes over one filled level for every 20 anions, which in oxides usually puts it 0.2 to 0.7 eV under the highest, and with nitrogen can put it further. Its conduction edge passes over up to as many empty levels that are spread over fewer than ten atoms.", "run_times": ["r²SCAN and HSE06 on the channel's crystal in our DFT code (8 atoms): 44 s on 16 vCPUs (Intel Xeon).", "melt, quench and vibrations of the glass with PET-MAD, 6 runs (102 atoms): 797 to 1,451 s each on 4 vCPUs (AMD EPYC, Intel Xeon).", "r²SCAN relaxation of the glass in our DFT code, 6 runs (102 atoms): 92 to 294 s each on 16 vCPUs (AMD EPYC).", "levels of the glass in our DFT code, once with HSE06 and twice with dielectric-dependent PBE0, 6 runs (102 atoms): 207 to 438 s each on 16 vCPUs (AMD EPYC, Intel Xeon).", "melt and quench of the insulator on the channel with PET-MAD, 10 runs (226 atoms): 741 to 2,084 s each on 16 vCPUs (AMD EPYC, Intel Xeon).", "r²SCAN relaxation of the stack in our DFT code, 10 runs (226 atoms): 244 to 686 s each on 16 vCPUs (AMD EPYC, Intel Xeon)."]}